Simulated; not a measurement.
{"formula": "Ag2BiSbSe4", "space_group": "I-4m2", "property": "optical response and colour of a metal", "method": {"name": "r²SCAN", "program": "dft", "known_error": "In our tests on 21 metals, its reflectance near 633 nm missed the measured one by 4 percentage points in the median, but by 19 to 28 in copper, TiN and AuAl₂, and in an earlier test by 38 in VN."}, "notes": ["The spectrum is that of independent particles, without local fields or spin–orbit coupling. The free electrons' damping isn't calculated, but taken as 0.1 eV. The transitions between bands are smeared by 0.1 eV, and their lifetimes, which would smooth peaks and dips, are left out.", "A reflectance is a flat surface's at normal incidence, and the colour is that of its mirror reflection in daylight. They and ε are means over polarisations. The film is free-standing and has that mean ε, and the sunlight is AM1.5G. The sphere is far smaller than the wavelength, and a value for a range is a mean over photon energy.", "r²SCAN puts the filled d bands of Ag too high, so any transitions from them begin too low, in a true metal by some tenths of an eV.", "The remaining notes are on the crystal's structure and ground state.", "r²SCAN puts Cu's and Ag's filled d levels too high, so such a compound's gap is typically 0.6 to 1.1 eV too narrow, and can close."], "caution": "Some of these results are doubtful; see the notes after them.", "structure": {"cell": {"a": 5.76, "c": 11.784}, "sites": [["Ag", "2a", 0, 0, 0], ["Ag", "2c", 0, 0.5, 0.25], ["Bi", "2b", 0, 0, 0.5], ["Sb", "2d", 0, 0.5, 0.75], ["Se", "4e", 0, 0, 0.2494], ["Se", "4f", 0, 0.5, 0.5065]], "relaxed_in": "r²SCAN", "starting_structure": "a calculated one from the Materials Project"}, "values": {"unscreened_plasma_energy_of_free_electrons_eV": null, "polarisation_of_plasmon_and_onset": "none, as they are those of the mean ε", "lowest_plasmon_eV": null, "interband_onset_eV": null, "reflectance_percent": {"450 nm": 61, "550 nm": 56, "633 nm": 58, "650 nm": 57}, "permittivity_at_633_nm": {"ε1": 8.7, "ε2": 20}, "interband_ε2": {"0.5 eV": 40, "0.75 eV": 39, "1 eV": 35, "1.25 eV": 24, "1.5 eV": 22, "2 eV": 20, "3 eV": 17, "5 eV": 5.8}, "colour_CIELAB": {"L*": 80, "a*": 2, "b*": -4, "C*": 4}, "sunlight_absorbed_by_an_opaque_piece_percent": 43, "daylight_through_a_10_nm_film_percent": 19, "width_of_hyperbolic_range_eV": 0.0, "absorption_of_a_small_sphere_in_water_um2_per_um3": {"400 to 700 nm": 13, "700 to 1350 nm": 3.4}, "mean_interband_ε2_from_800_to_2500_nm": 31}, "ground_state": {"method": "r²SCAN", "program": "dft", "energy_above_hull_meV_per_atom": 49, "magnetic_order": "none"}, "notes_on_the_results": {"notes": ["In this method it is a semimetal, whose few free carriers depend on how the Fermi level is smeared. Their plasma energy comes out about 1.2 eV (1.4 across c and 0.5 along c), which is too rough to count as a value, and the plasmon gets none either.", "Up to 8 eV, the mean ε₂ of the transitions between bands has a local peak of 27 at 2.5 eV. It is already over 1 at 0.3 eV, the lowest energy that is looked at, so no onset is given.", "At 633 nm, by axis, ε is −4.9 + 23i across c and 36 + 14i along c. Depending on the polarisation, it reflects 60% across c and 53% along c, a contrast of 7 points.", "The absorption of a small sphere of it in water has no strong, clear peak between 0.5 and 5 eV, but rises to 95 μm² per μm³ by 5 eV. The sphere's plasmon needs ε₁ near −3.5 and a small ε₂.", "From 1.69 eV to 2.70 eV, ε₁ is negative for one polarisation and positive for another, and that is the widest of several such stretches. But to count as hyperbolic it has to be larger in size than ε₂ in both, and no such range is 0.05 eV wide. Within that stretch it comes nearest at 2.55 eV, where ε is −5.3 + 19i across c and 11 + 42i along c.", "The remaining notes are on the crystal's structure and ground state.", "Spin–orbit coupling takes the ground state's density of states at the Fermi level from 0.08 to 0.13 per eV per atom."]}, "run_times": {"this_property": ["r²SCAN single point with independent-particle optics (8 atoms, 200 k-points, 100-point k-mesh for the optics, 121 bands, k·p interpolation between the k-points): 57 s on 4 vCPUs (Intel Xeon)."]}}